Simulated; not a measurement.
{"formula": "Li5ReO6", "space_group": "C2/m", "property": "point defect", "of": {"defect": "Cl on O's site", "site": ["O", "4i", 0.2717, 0, 0.7266]}, "method": {"name": "r²SCAN supercell at one k-point, searched from several starting structures in PBEsol, corrected for its size, and set against HSE06's band edges", "program": "VASP 6.6.1, with our DFT code for the band edges and the permittivity, and pydefect 0.10.1 for the correction"}, "notes": ["Charges from +1 to −1 were calculated, in a supercell of 96 atoms whose images lie 10.0 Å apart. There, at one mean-value k-point, away from Γ, VASP relaxed eleven defect structures with PBEsol, and then, with r²SCAN, the best at each charge that the defect held. A relaxation stops, often at its first step in the second functional, once it is predicted to gain under 4 meV more in the first or 8 meV in the second, and that gain is counted. One that runs out of steps may have up to 50 meV left. The size correction (after Kumagai and Oba) uses a static permittivity of 18 to 25 by axis. Of two sites it is on the one that is lowest at a charge of +1, by 0.25 eV in PBEsol. Its other charges were started only there, and on another site its levels may differ.", "The band edges are HSE06's, by our DFT code, 3.6 eV apart. Aligned by the mean electrostatic potential, HSE06's valence-band top lies 0.75 eV below r²SCAN's, and its conduction-band bottom 0.28 eV above r²SCAN's, whose gap is 2.57 eV with the supercell's settings. These values leave out spin–orbit coupling, which narrows the ground state's gap by 0.08 eV. Unless it is said below, a deep level stays put while those edges move, so its depth changes by that edge's shift.", "Only the nearest neighbours are listed, so longer bonds may be left out.", "The remaining notes are on the crystal's structure and ground state.", "The gap in r²SCAN is typically 20 to 30% too narrow, by our tests."], "caution": "Some of these results are doubtful; see the notes after them.", "structure": {"cell": {"a": 5.029, "b": 8.676, "c": 4.997, "beta": 110.03}, "sites": [["Li", "2a", 0, 0, 0], ["Li", "4g", 0, 0.3233, 0], ["Li", "4h", 0, 0.1663, 0.5], ["Re", "2d", 0, 0.5, 0.5], ["O", "4i", 0.2717, 0, 0.7266], ["O", "8j", 0.2304, 0.3468, 0.734]], "relaxed_in": "r²SCAN", "starting_structure": "a measured one from the Crystallography Open Database"}, "values": {"stable_charges": null, "transition_levels": null, "formation_energy_with_fermi_level_at_valence_band_top_eV": null, "formation_energy_with_fermi_level_in_mid_gap_eV": null}, "ground_state": {"method": "r²SCAN", "program": "our DFT code", "energy_above_hull_meV_per_atom": 0, "magnetic_order": "none"}, "notes_on_the_results": {"notes": ["The defect's levels aren't settled, since at a charge of 0 a run didn't finish or didn't settle.", "The study goes on without counting those runs of the defect, so none of the numbers below is settled. As the Fermi level rises through the gap, the defect's charge goes from +1 to 0. (+1/0) lies 2.63 eV above the valence-band top and 0.97 eV below the conduction-band bottom: its electron traps itself on a single Re (one with 1 Cl and 5 O neighbours). That comes from the closed shell's own orbital, counted from the band edge, which avoids the self-interaction that spreads such a carrier. This level moves with that edge, so HSE06's shift is no part of its depth.", "At a charge of +1, it has 5 Li at 2.24 to 2.29 Å and 1 Re at 2.49 Å, where O had 1 Re at 1.87 Å and 5 Li at 2.04 to 2.24 Å, and lies 0.3 Å off the site. At a charge of 0 the defect has the trapped electron. 62% of its orbital is on one Re, with 32% in all on four O nearby. The Re's 5 bonds to O, of 1.76 to 1.87 Å, lengthen by between 0.00 and 0.06 Å, and its bond to Cl, of 2.49 Å, hardly changes.", "Formation energy, not settled: 0.61 eV with the Fermi level in mid-gap (−1.19 eV at the valence-band top and 1.44 eV at the conduction-band bottom), under the conditions of growth that favour the defect most, with chemical potentials, counted from the elements at 0 K, of −2.05 eV for Cl and −2.55 eV for O, in equilibrium with elemental Re, solid LiCl from the Materials Project and solid Li₃Re₃O₈ from our own calculations. Where the energy is below zero, the defect would form until it had moved the Fermi level.", "At a charge of 0 the defect can capture a hole from the valence-band top, which frees 2.63 eV. Its luminescence isn't settled, since its levels aren't, so these numbers are only for information. The atoms then move, by 0.9 amu^½ Å in mass-weighted distance, and give 0.89 eV to phonons, so the emission peaks at 1.74 eV. Of that relaxation, 0.40 eV is the correction for the cell's size, mostly for the ions' polarisation beyond it. The motion and its forces are only those within the cell. By the forces that set off that motion, the phonons' mean energy is 82 meV, and so the Huang–Rhys factor is 11. That makes the band 0.64 eV wide at half its height in the cold, and 0.66 eV at 300 K. The two states' parabolas cross 0.85 eV up, which is the classical barrier to capture without light. Any error in HSE06's gap passes into these energies.", "At a charge of −1 the extra electrons spread widely from each of the search's usual starting structures that settled in PBEsol, whose conduction band lies too low. So four distorted starting structures were relaxed again at a k-point where that band lies 0.13 eV higher. None gave a settled structure with those electrons localised in the gap. A DX centre isn't ruled out."], "on_the_method": {"known_error": "Twenty donors' levels were 0.15 eV from measured ones on average, but the seven deeper than 0.1 eV were 0.4 off and the worst 1.4; formation energies were 0.5 eV off for Schottky and Frenkel pairs, nearly all in halides, and a like calculation of neutral oxygen vacancies was 0.8 eV off."}}, "run_times": {"this_property": ["Our DFT code, r²SCAN single point (12 atoms, 100 k-points): 5 s on 4 vCPUs (AMD EPYC).", "Our DFT code, HSE06 single point with band energies (12 atoms, 100 k-points, bands at 6 k-points): 57 s on 16 vCPUs (Intel Xeon).", "Our DFT code, r²SCAN single point with band energies (12 atoms, 6×6×6 k-mesh, bands at 4 k-points): 5 s on 4 vCPUs (AMD EPYC).", "Our DFT code, r²SCAN DFPT Γ-point phonons, permittivity and Born charges with their ground state (12 atoms, 135 k-points, further k-points of its own for the field's response): 17 s on 16 vCPUs (AMD EPYC).", "pydefect, finite-size charge corrections, 14 runs: 2 to 3 s each on 4 vCPUs (AMD EPYC), summing to 35 s.", "Its runs, timed or not, include those on the perfect crystal, and any on an element, but not those behind its hull of competing phases."]}}